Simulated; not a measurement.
{"formula": "HfTa5Mn4", "space_group": "P4/mmm", "property": "Bader charges", "method": {"name": "r²SCAN, with Bader's analysis of the density", "program": "our DFT code", "known_error": "In our tests on over 100 crystals, our DFT code's and VASP's mean charges of an element differed by 0.01 e in the median, and by about 0.3 e at most, in perchlorates, where our DFT code's match a calculation with all the electrons."}, "notes": ["Sites are numbered by element in the order of the structure's list, and are given only where an element's atoms differ by 0.05 e or more.", "A Bader charge is not an oxidation state: in a salt it's usually smaller, and in an alloy it also counts how the atoms share the space.", "Our own script averages the atoms' charges, and gives any maximum of the density on a bond between two like atoms of a non-metal or metalloid to those atoms.", "Electrons between the atoms, as in an electride, count as an atom's unless the density has a maximum there.", "The values leave out spin–orbit coupling."], "values": {"mean_charges_e": {"Hf": 0.76, "Ta": 0.44, "Mn": -0.74}, "charges_of_unlike_sites_e": {"Ta1": 0.74, "Ta2": 0.0, "Ta3": 0.73}, "mean_basin_volumes_Å3": {"Hf": 16.1, "Ta": 16.1, "Mn": 13.9}}, "structure": {"cell": {"a": 3.063, "c": 16.25}, "sites": [["Hf", "1a", 0, 0, 0], ["Ta", "1d", 0.5, 0.5, 0.5], ["Ta", "2h", 0.5, 0.5, 0.1274], ["Ta", "2h", 0.5, 0.5, 0.3134], ["Mn", "2g", 0, 0, 0.2197], ["Mn", "2g", 0, 0, 0.4066]], "relaxed_in": "r²SCAN", "starting_structure": "a calculated one from the Alexandria database"}, "ground_state": {"method": "r²SCAN", "program": "our DFT code", "energy_above_hull_meV_per_atom": 57, "magnetic_order": "none"}, "run_times": {"this_property": ["Our DFT code, r²SCAN single point with Bader charges (10 atoms, 576 k-points): 46 s on 4 vCPUs (AMD EPYC)."]}}